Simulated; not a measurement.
{"formula": "ZnBeGe2N4", "space_group": "I-4", "property": "refractive index and optical absorption", "method": {"name": "r²SCAN by independent particles, moved to HSE06's gap, without excitons, local fields, phonons or spin–orbit coupling", "program": "dft", "known_error": "In our tests on 54 crystals with direct gaps over 1.2 eV, it missed the refractive index measured below the gap by 3% on average, while Abbe numbers were about a quarter too high, and absorption near the edge was often only half the measured."}, "notes": ["The onsets share the error of HSE06's gap. In our tests on 150 semiconductors to which it gave 1 to 4 eV, HSE06 missed the measured gap by 0.3 eV on average, and was up to about 1 eV too narrow in ionic ones.", "The remaining notes are on the crystal's structure and ground state.", "The gap in r²SCAN is typically 20 to 30% too narrow, by our tests."], "values": {"refractive_index_at_long_wavelengths": 2.21, "electronic_permittivity": 4.89, "refractive_index_at_589_nm": 2.27, "refractive_index_at_589_nm_by_polarisation": {"across c": 2.26, "along c": 2.27}, "birefringence_at_long_wavelengths": 0.011, "birefringence_at_589_nm": 0.012, "abbe_number": 31, "onset_of_direct_absorption_at_1_per_μm_eV": 3.85, "onset_above_band_gap_eV": 0.03, "onset_of_direct_absorption_at_10_per_μm_eV": 4.78, "direct_absorption_at_589_nm_per_μm": 0, "efficiency_of_an_ideal_solar_cell_0.5_μm_thick_by_direct_absorption_percent": 0.2}, "structure": {"cell": {"a": 4.352, "c": 8.648}, "sites": [["Zn", "2a", 0, 0, 0], ["Be", "2c", 0, 0.5, 0.25], ["Ge", "2b", 0, 0, 0.5], ["Ge", "2d", 0, 0.5, 0.75], ["N", "8g", 0.2286, 0.2429, 0.3658]], "relaxed_in": "r²SCAN", "starting_structure": "a calculated one from the Open Quantum Materials Database"}, "ground_state": {"method": "r²SCAN", "program": "dft", "energy_above_hull_meV_per_atom": 38, "magnetic_order": "none"}, "notes_on_the_results": {"notes": ["Every transition is moved up by 0.92 eV, which makes the least direct gap 3.83 eV, as in HSE06. That is also its band gap.", "The transition across r²SCAN's least direct gap, at Γ, is allowed: its Kane energy 2|p|²/m is 6.27 eV, as a mean over polarisations (9.4 across c and 0.00 along c). That is summed over the 2 transitions within about 0.03 eV of the lowest.", "Some polarisation reaches 1 per μm at 3.84 eV, and at 4.05 eV all of them do, a spread of 0.21 eV. By axis, it is first reached at 3.84 eV across c and 4.05 eV along c.", "Up to 11 eV, the mean ε₂, smoothed, has peaks of 6.9 at 7.9 eV and 7.4 at 8.9 eV."]}, "run_times": {"this_property": ["HSE06 single point (8 atoms, 128 k-points): 14 s on 16 vCPUs (AMD EPYC).", "r²SCAN single point with independent-particle optics, 2 runs (8 atoms, 200 k-points): 8 s (1 k-point for the optics, 13 empty bands) and 1.8 min (21 empty bands) on 4 vCPUs (AMD EPYC).", "Together these used 11 vCPU-minutes."]}}